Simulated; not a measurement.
{"formula": "Pt6CuAl5", "space_group": "Immm", "property": "orbital make-up of the electronic states", "method": {"name": "r²SCAN, with Löwdin's projections of the states", "program": "our DFT code", "known_error": "In our tests on 61 crystals, our DFT code and VASP agreed within 0.05 eV on a centre and 1 point on a share nine times in ten, but another choice of orbitals often changes a share by 10 to 60% of itself, and typically moves a centre by 0.1 eV, or by 0.3 for an early metal's d and 0.7 for a metal's p."}, "notes": ["Our DFT code projects the states on free atoms' orbitals, made orthogonal by Löwdin's method, and our own script averages over energy, so counts and shares are approximate.", "A shell's centre is the mean energy of the middle 80% of its filled states, over all its element's atoms, and its marks are the means around their 10% and 90% points. Its count includes its share of the bonds, so a formally empty shell has one too.", "Energies are from the Fermi level, and states are counted down to −12 eV, or −17 for Al 3p. A shell may have gaps between its marks, so its centre is a mean and needn't be a level. Weight in a distant band can pull a mark far out, and the centre too.", "Densities of states are of both spins, and are converged to about 5%, except beside narrow peaks and in dips. Those at the Fermi level are averaged over about 0.1 eV, so beside a steep edge they take in its tail.", "The rest of the states lies in shells that aren't named, such as most elements' outer s, or in no orbital, as between the atoms. Most metals' empty p shells aren't projected on, so their neighbours' counts and shares take in part of that weight.", "These states are calculated without spin–orbit coupling, which would split Pt 5d."], "values": {"filled_shells": {"Pt 5d": {"electrons_per_atom": 9.0, "centre_eV": -4.58, "lower_mark_eV": -6.9, "upper_mark_eV": -2.4}, "Cu 3d": {"electrons_per_atom": 9.8, "centre_eV": -3.04, "lower_mark_eV": -4.8, "upper_mark_eV": -2.0}, "Al 3p": {"electrons_per_atom": 2.3, "centre_eV": -5.33, "lower_mark_eV": -9.2, "upper_mark_eV": -1.3}}, "states_at_the_fermi_level_per_eV_per_atom": 0.26, "mean_states_per_eV_per_atom_in_ranges_from_the_fermi_level": {"−1.5 to 0 eV": 0.23, "−0.3 to 0 eV": 0.23, "0 to 0.3 eV": 0.38, "0 to 1.5 eV": 0.31}, "shares_at_the_fermi_level_percent": {"Pt 5d": 43, "Al 3p": 36, "Cu 3d": 3, "the rest": 18}, "states_at_the_fermi_level_per_eV_per_atom_of_its_element": {"Pt 5d": 0.22, "Cu 3d": 0.089, "Al 3p": 0.23}}, "structure": {"cell": {"a": 4.023, "b": 7.077, "c": 11.948}, "sites": [["Pt", "4g", 0, 0.2627, 0], ["Pt", "8l", 0, 0.2285, 0.331], ["Cu", "2b", 0, 0.5, 0.5], ["Al", "2c", 0.5, 0.5, 0], ["Al", "4i", 0, 0, 0.1522], ["Al", "4j", 0.5, 0, 0.3243]], "relaxed_in": "r²SCAN", "starting_structure": "a calculated one from the Alexandria database"}, "ground_state": {"method": "r²SCAN", "program": "our DFT code", "energy_above_hull_meV_per_atom": 56, "magnetic_order": "none"}, "notes_on_the_results": {"notes": ["Within 1.5 eV of the Fermi level the density of states, per eV and atom and averaged over about 0.1 eV, is highest (0.48) at +0.25 eV. It stays above half of that from −0.13 to +1.18 eV. Within 1.5 eV of the Fermi level it is lowest (0.17) at the upper end of that range."]}, "run_times": {"this_property": ["Our DFT code, r²SCAN single point with density of states (12 atoms, 9×9×9 k-mesh, 17×17×17 k-mesh for the density of states): 56 s on 16 vCPUs (AMD EPYC)."]}}